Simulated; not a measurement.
{"formula": "Li2BaAsH", "space_group": "Cmcm", "property": "refractive index and optical absorption", "method": {"name": "r²SCAN by independent particles, moved to HSE06's gap, without excitons, local fields, phonons or spin–orbit coupling", "program": "dft", "known_error": "In our tests on 54 crystals with direct gaps over 1.2 eV, it missed the refractive index measured below the gap by 3% on average, while Abbe numbers were about a quarter too high, and absorption near the edge was often only half the measured."}, "notes": ["The onsets share the error of HSE06's gap. In our tests on 150 semiconductors to which it gave 1 to 4 eV, HSE06 missed the measured gap by 0.3 eV on average, and was up to about 1 eV too narrow in ionic ones.", "Coordinates of k are in the reciprocal axes of the conventional cell.", "The remaining notes are on the crystal's structure and ground state.", "The gap in r²SCAN is typically 20 to 30% too narrow, by our tests."], "caution": "Some of these results are doubtful; see the notes after them.", "structure": {"cell": {"a": 4.389, "b": 11.716, "c": 7.308}, "sites": [["Li", "8f", 0, 0.1675, 0.0635], ["Ba", "4c", 0, 0.4327, 0.25], ["As", "4c", 0, 0.7126, 0.25], ["H", "4a", 0, 0, 0]], "relaxed_in": "r²SCAN", "starting_structure": "a calculated one from the Alexandria database"}, "values": {"refractive_index_at_long_wavelengths": 2.62, "electronic_permittivity": 6.87, "refractive_index_at_589_nm": 3.02, "refractive_index_at_589_nm_by_polarisation": {"along a": 2.82, "along b": 3.12, "along c": 3.12}, "birefringence_at_long_wavelengths": 0.218, "birefringence_at_589_nm": 0.3, "abbe_number": null, "onset_of_direct_absorption_at_1_per_μm_eV": 2.1, "onset_above_band_gap_eV": 0.37, "onset_of_direct_absorption_at_10_per_μm_eV": 2.64, "direct_absorption_at_589_nm_per_μm": 1.0, "efficiency_of_an_ideal_solar_cell_0.5_μm_thick_by_direct_absorption_percent": 18.1}, "ground_state": {"method": "r²SCAN", "program": "dft", "energy_above_hull_meV_per_atom": 0, "magnetic_order": "none"}, "notes_on_the_results": {"notes": ["Every transition is moved up by 0.23 eV, which makes the least direct gap 1.73 eV, as in HSE06. That is also its band gap.", "The transition across r²SCAN's least direct gap, at the zone-boundary point k = (0, 1, 0), is weak: its Kane energy 2|p|²/m is 0.05 eV, as a mean over polarisations (0.00 along a, 0.00 along b and 0.16 along c). The first transition at that point whose mean Kane energy is 1 eV or more lies 0.15 eV higher.", "Direct absorption that is under 1 per μm, but can still matter in a thick piece, begins at the least direct gap of 1.73 eV.", "Some polarisation reaches 1 per μm at 1.90 eV, and at 2.57 eV all of them do, a spread of 0.67 eV. By axis, it is first reached at 1.90 eV along a, 2.57 eV along b and 2.22 eV along c.", "Up to 9 eV, the mean ε₂, smoothed by 0.1 eV, has peaks of 12 at 3.7 eV and 12 at 4.9 eV.", "Light of 589 nm lies above the direct gap, so the index there is the real part of a complex one, which we haven't tested and which can change fast with the wavelength. The mean index rises by 0.4850 from 656 to 486 nm, for an Abbe number of 4.2, which doesn't count, since the crystal absorbs at or near those wavelengths.", "Sunlight (AM1.5G) offers 21.6 mA/cm² above the band gap of 1.73 eV, of which a film 500 nm thick on a mirror, with no reflection at its front, absorbs 13.8. With only the radiative loss of a perfect absorber with that gap, a film's efficiency would be 18.1%."]}, "run_times": {"this_property": ["HSE06 single point with band energies (10 atoms, 48 k-points, bands at 1 k-point): 7 s on 16 vCPUs (AMD EPYC).", "r²SCAN single point with independent-particle optics (10 atoms, 96 k-points, 80 bands, k·p interpolation between the k-points): 45 s on 4 vCPUs (Intel Xeon).", "r²SCAN single point with independent-particle optics (10 atoms, 96 k-points, 1 k-point for the optics, 27 empty bands): 16 s on 4 vCPUs (Intel Xeon).", "Together these used 5.9 vCPU-minutes."]}}